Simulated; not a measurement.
{"formula": "La4AsN2Te2", "space_group": "C2/m", "property": "refractive index and optical absorption", "method": {"name": "r²SCAN+rVV10 by independent particles, moved to HSE06's gap, without excitons, local fields, phonons or spin–orbit coupling", "program": "dft", "known_error": "We have no test on magnets, and in our tests on 54 other crystals with direct gaps over 1.2 eV, it missed the refractive index measured below the gap by 3% on average."}, "notes": ["In a magnet one shift for all transitions is crude, and those within an ion's own shell, which colour many such crystals, are missing. If p, d or f levels of Te form a band edge, spin–orbit coupling mixes them, which can brighten a weak or forbidden transition, though not one that parity forbids. r²SCAN+rVV10 misplaces the f levels of La, so the transitions from or to them are unreliable.", "Spin–orbit coupling, which is left out, may change the gap and this spectrum.", "The onsets share the error of HSE06's gap. We have no test on such magnets, and in our tests on 44 magnetic insulators of 3d metals HSE06 missed the measured gap by 0.7 eV on average.", "The remaining notes are on the crystal's structure and ground state.", "Where the moments lie on non-metals, the gap in r²SCAN+rVV10 can be far narrower than a hybrid functional's.", "r²SCAN+rVV10 can choose the wrong magnetic order, or give one to a crystal that really has none."], "structure": {"cell": {"a": 16.514, "b": 4.248, "c": 7.565, "beta": 111.99}, "sites": [["La", "4i", 0.2147, 0, 0.1586], ["La", "4i", 0.4575, 0, 0.2356], ["As", "2a", 0, 0, 0], ["N", "4i", 0.3227, 0, 0.0187], ["Te", "4i", 0.1274, 0, 0.5193]], "relaxed_in": "r²SCAN+rVV10", "starting_structure": "a calculated one from the Alexandria database"}, "values": {"refractive_index_at_long_wavelengths": 3.26, "electronic_permittivity": 10.6, "refractive_index_at_589_nm": 2.69, "refractive_index_at_589_nm_by_polarisation": {"perpendicular to the ab plane": 2.4, "along b": 2.69, "along a": 3.06}, "birefringence_at_long_wavelengths": 0.678, "birefringence_at_589_nm": 0.664, "abbe_number": null, "onset_of_direct_absorption_at_1_per_μm_eV": 0.82, "onset_above_band_gap_eV": 0.04, "onset_of_direct_absorption_at_10_per_μm_eV": 0.93, "direct_absorption_at_589_nm_per_μm": 17, "efficiency_of_an_ideal_solar_cell_0.5_μm_thick_by_direct_absorption_percent": 23.3}, "ground_state": {"method": "r²SCAN+rVV10", "program": "dft", "energy_above_hull_meV_per_atom": 78, "magnetic_order": "antiferromagnetic"}, "notes_on_the_results": {"notes": ["Every transition is moved up by 0.31 eV, which makes the least direct gap 0.81 eV, as in HSE06. That is also its band gap, to within 0.02 eV.", "The transition across r²SCAN+rVV10's least direct gap is forbidden or nearly so: its Kane energy 2|p|²/m is under 0.01 eV. The first transition at that point whose mean Kane energy is 1 eV or more lies 2.63 eV higher.", "The polarisations' onsets lie close together: their spread, from where one reaches 1 per μm to where all do, is 0.02 eV.", "Up to 8 eV, the mean ε₂, smoothed by 0.1 eV, has peaks of 5.0 at 0.9 eV, 7.5 at 1.8 eV and 12 at 4.7 eV.", "Light of 589 nm lies above the direct gap, so the index there is the real part of a complex one, which we haven't tested and which can change fast with the wavelength. The mean index doesn't rise from 656 nm to 486, where it is 2.96 and 2.75, so it has no Abbe number.", "Sunlight (AM1.5G) offers 55.2 mA/cm² above the band gap of 0.79 eV, of which a film 500 nm thick on a mirror, with no reflection at its front, absorbs 50.3. With only the radiative loss of a perfect absorber with that gap, a film's efficiency would be 23.3%."]}, "run_times": {"this_property": ["HSE06 single point with band energies (18 atoms, 18 k-points, bands at 10 k-points, spin-polarised): 85 s on 16 vCPUs (AMD EPYC).", "r²SCAN+rVV10 single point with independent-particle optics (18 atoms, 192 k-points, 285 bands, k·p interpolation between the k-points, spin-polarised): 3.3 min on 16 vCPUs (AMD EPYC).", "r²SCAN+rVV10 single point with independent-particle optics (18 atoms, 192 k-points, 1 k-point for the optics, 120 empty bands, spin-polarised): 91 s on 16 vCPUs (AMD EPYC).", "Together these used 1.7 vCPU-hours."]}}